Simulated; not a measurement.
{"formula": "YSe2", "space_group": "P2_1/c", "property": "Seebeck coefficient against doping and temperature", "of": {"carriers": "holes"}, "method": {"name": "Boltzmann equation at a constant relaxation time, on HSE06's bands with spin–orbit coupling, as our own script fitted them to its levels and r²SCAN's", "program": "The DFT code and BoltzTraP2 26.3.1", "known_error": "In our tests on 16 doped crystals with gaps under 1 eV in r²SCAN, it missed 66 measured coefficients by 20 μV/K in the median, and nine in ten by under 70. Our checks add no k-points between the lines that a note describes, so a value can occasionally be off by several times what they show, above all where many bands cross near an edge, as in a supercell."}, "notes": ["Each mass is that of one parabolic band with as many holes and the same conductivity or Seebeck coefficient. Those are of the holes alone, and count the undoped crystal's own among them.", "While one sign of carrier conducts, the coefficient depends on how the relaxation time changes with energy, and not on its length. The second set of values has scattering in proportion to the density of states, which in doped crystals missed measurements by more, nearly always falling short, and sometimes had the wrong sign.", "The highest power factor is sought among the dopings of 10¹⁷ to 10²¹ per cm³ that give the coefficient the carriers' own sign, and leave the Fermi level within 0.5 eV of the gap.", "Doping only moves the Fermi level in the static crystal's bands, which is crude at 10²¹ per cm³. Phonon drag and polarons are left out, and whether the crystal can be so doped or so heated isn't calculated."], "caution": "Some of these results are doubtful; see the notes after them.", "values": {"net_doping_per_cm3": [1e+18, 1e+19, 1e+20, 1e+21], "seebeck_coefficient_microvolt_per_K": {"300 K": [549, 351, 157, 21], "600 K": [570, 412, 214, 41], "900 K": [290, 412, 247, 61]}, "seebeck_coefficient_with_scattering_by_density_of_states_microvolt_per_K": {"300 K": [530, 334, 151, 16], "600 K": [403, 403, 209, 33], "900 K": [-68, 309, 239, 48]}, "seebeck_coefficient_by_axis_microvolt_per_K": {"best conducting": {"300 K": [548, 350, 156, 19], "600 K": [583, 410, 212, 39], "900 K": [379, 421, 244, 57]}, "second": {"300 K": [null, null, 160, 23], "600 K": [565, 417, 220, 47], "900 K": [247, 412, 253, 69]}, "third": {"300 K": [null, null, null, null], "600 K": [null, null, null, null], "900 K": [null, null, null, null]}}, "conductivity_over_relaxation_time_1e18_per_ohm_m_s": {"300 K": [0.15, 1.5, 15, 130], "600 K": [0.16, 1.5, 14, 130], "900 K": [0.58, 1.5, 14, 120]}, "conductivity_over_relaxation_time_by_axis_1e18_per_ohm_m_s": {"best conducting": {"300 K": [0.31, 3.1, 31, 250], "600 K": [0.32, 3.0, 30, 250], "900 K": [1.1, 3.1, 29, 240]}, "second": {"300 K": [null, null, 13, 130], "600 K": [0.15, 1.3, 13, 130], "900 K": [0.58, 1.5, 13, 130]}, "third": {"300 K": [null, null, null, null], "600 K": [null, null, null, null], "900 K": [0.099, null, null, null]}}, "undoped_seebeck_coefficient_microvolt_per_K": {"300 K": 452, "600 K": 289, "900 K": 225}, "undoped_seebeck_coefficient_with_scattering_by_density_of_states_microvolt_per_K": {"300 K": -586, "600 K": -240, "900 K": -131}, "undoped_seebeck_coefficient_by_axis_microvolt_per_K": {"best conducting": {"300 K": 709, "600 K": 434, "900 K": 334}, "second": {"300 K": null, "600 K": 221, "900 K": 173}, "third": {"300 K": null, "600 K": null, "900 K": null}}, "undoped_conductivity_over_relaxation_time_1e18_per_ohm_m_s": {"300 K": 0.00011, "600 K": 0.055, "900 K": 0.54}, "undoped_conductivity_over_relaxation_time_by_axis_1e18_per_ohm_m_s": {"best conducting": {"300 K": 0.0002, "600 K": 0.097, "900 K": 0.94}, "second": {"300 K": null, "600 K": 0.055, "900 K": 0.55}, "third": {"300 K": null, "600 K": 0.013, "900 K": 0.12}}, "undoped_carriers_of_each_sign_per_cm3": {"300 K": 490000000000000.0, "600 K": 2.5e+17, "900 K": 2.5e+18}, "fermi_level_below_the_valence_band_top_eV": {"300 K": [-0.1, -0.04, 0.04, 0.31], "600 K": [-0.25, -0.13, 0.0, 0.31], "900 K": [-0.33, -0.23, -0.04, 0.3]}, "conductivity_mass_in_electron_masses": {"300 K": [0.19, 0.19, 0.19, 0.22], "600 K": [0.19, 0.19, 0.19, 0.22], "900 K": [0.2, 0.2, 0.2, 0.23]}, "seebeck_mass_in_electron_masses": {"300 K": [1.5, 1.5, 1.4, 0.68], "600 K": [1.2, 1.2, 1.2, 0.69], "900 K": [1.1, 1.1, 1.0, 0.69]}, "highest_power_factor_over_relaxation_time_1e10_W_per_m_K2_s": {"300 K": 37, "600 K": 70, "900 K": 98}, "doping_at_that_power_factor_per_cm3": {"300 K": 9e+19, "600 K": 2e+20, "900 K": 2e+20}, "seebeck_coefficient_at_that_power_factor_microvolt_per_K": {"300 K": 164, "600 K": 172, "900 K": 175}, "gap_of_these_bands_eV": 0.54}, "structure": {"cell": {"a": 8.275, "b": 4.084, "c": 8.26, "beta": 90.18}, "sites": [["Y", "4e", 0.2256, 0.221, 0.3733], ["Se", "4e", 0.1299, 0.742, 0.1255], ["Se", "4e", 0.4973, 0.6867, 0.3807]], "relaxed_in": "r²SCAN", "starting_structure": "a calculated one from the Alexandria database"}, "ground_state": {"method": "r²SCAN", "program": "dft", "energy_above_hull_meV_per_atom": 23, "magnetic_order": "none"}, "notes_on_the_results": {"notes": ["The bands are r²SCAN's, corrected by a fit to HSE06's own levels at 50 k-points. Near the edges the fit misses a point that is left out of it by about 9 meV, on average.", "The bands have a gap of 0.54 eV, against a gap of 0.27 eV in r²SCAN with spin–orbit coupling. HSE06 was made self-consistent on a thin k-mesh, which can widen a narrow gap by about 0.05 eV.", "Within 0.3 eV of their top, the valence bands have maxima at the zone-boundary point k = (0.5, 0.5, −0.5) (one valley) and at the zone-boundary point k = (0.5, 0.5, −0.5) (one valley, 0.02 eV lower). Here k is in the reciprocal axes of the conventional cell. Valleys with a barrier of under 15 meV between them count as one. Where two bands cross, the interpolation can make the crossing look like a valley.", "The sums count the calculated bands' states within 1.2 eV of the band edges, with BoltzTraP2's limit on the Fermi function's argument (fd._FD_XMAX) set to 60. For the second set, our script finds the mean squared velocity at each energy in bins of 0.005 meV, on up to eight randomly shifted k-meshes.", "BoltzTraP2 interpolated the bands from 1,242 k-points that symmetry leaves distinct, and misses further points near the edges by about 7 meV. The crystal's lattice planes lie up to 8.3 Å apart, so each k-point near a band edge was put on a line of 12 across the zone, at right angles to those planes. As a check, the sums were repeated with lines of half as many, and with a Fourier series that is smoother from one line to the next, each time with other random shifts. That changes the given tables of Seebeck coefficients and conductivities by 5% or less, with a coefficient's size taken as at least 86 μV/K and at most 500. Any that it changes by over 5%, or doesn't give, is null, as is an axis's coefficient wherever its conductivity is. So is any mass or power factor that rests on one, or itself changes by over 10%, or whose best doping isn't settled. The values along an axis are null wherever it conducts under 2% as well as the best, since the fit's errors of a few meV can exceed the bands' own dispersion along it.", "The undoped crystal's own electrons and holes change the coefficient by 10 μV/K or more up to 10¹⁸ per cm³ at 600 K and up to 10¹⁹ at 900 K, and the second set's often at heavier doping and lower temperature too. Those values hang on the gap, and on giving electrons and holes the same relaxation time.", "The undoped values hang on the gap, and the coefficient above all on the assumption that electrons and holes have the same relaxation time. At 300, 600 and 900 K the two sets disagree even in its sign, so the bands alone don't settle it. At 300 K they hold only for a perfect crystal, since a real one's defects can outnumber so few carriers.", "The values without an axis are for grains of all orientations side by side. In so low a symmetry the axes are the conductivity's principal ones, which are found anew at each doping and temperature. It can conduct under 5% as well along the third as it does at best, so the coefficient there is of little use, and a few carriers of the other sign can set it.", "The remaining notes are on the crystal's structure and ground state.", "In r²SCAN, a gap as narrow as this crystal's is often half the real one, or less."]}, "run_times": {"this_property": ["r²SCAN+SOC single point with band energies, 13 runs (12 atoms, 72 k-points): from 19 s (bands at 8 k-points) to 58 s (bands at 89 k-points) on 16 vCPUs (Intel Xeon), summing to 9.7 min.", "Gaussian-process model of a hybrid's correction to the bands, 4 runs: 1 to 3 s each on 4 vCPUs, summing to 9 s.", "HSE06+SOC single point with band energies, 3 runs (12 atoms, 12 k-points, light settings): from 2.1 min (bands at 12 k-points) to 4.9 min (bands at 18 k-points) on 16 vCPUs (Intel Xeon), summing to 11 min.", "r²SCAN+SOC single point with band energies, 6 runs (12 atoms, 72 k-points): from 46 s (bands at 85 k-points) to 83 s (bands at 86 k-points) on 16 vCPUs (Intel Xeon), summing to 6.8 min.", "BoltzTraP2, band interpolation and Boltzmann transport, 3 runs (12 atoms, 5 bands): from 44 s to 88 s (both of those: 1,242 irreducible k-points) on 4 vCPUs (AMD EPYC), summing to 3.6 min.", "BoltzTraP2, band interpolation and search for valleys (12 atoms, 5 bands, 733 irreducible k-points): 58 s on 4 vCPUs (AMD EPYC).", "Together these used 7.5 vCPU-hours."]}}